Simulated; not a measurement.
{"formula": "TiAs2O7", "space_group": "P2_1/c", "property": "infrared spectrum", "method": {"name": "r²SCAN, from the harmonic vibrations at Γ and the Born charges", "program": "dft", "known_error": "In our tests of r²SCAN on 200 measured infrared and Raman lines of 41 crystals, half of the frequencies were within 1.6% and nine in ten within 7%, soft ones worst, but no intensity was compared with a measurement."}, "notes": ["By symmetry, the optical modes are 30Ag + 30Bg, seen in Raman spectra alone; and 29Au + 28Bu, seen in infrared spectra alone.", "Only a few kinds of bond are examined in naming a mode's motion, so it may also stretch others.", "The lines are at their harmonic, transverse frequencies. Stability away from Γ wasn't calculated. Intensities are areas, averaged over directions and for a mole of the formula as it's written. A relative one has the largest as 100, and is null where symmetry forbids the line. Brackets give the direction of the field that is absorbed. Only the main shares of the kinetic energy are given.", "The remaining notes are on the crystal's structure and ground state.", "In a wide-gap oxide of Ti, V, Nb, Ta, Mo or W, the gap in r²SCAN is typically 0 to 15% below the measured edge of absorption, by our tests."], "values": {"infrared_active_lines": 57, "strongest_line_cm-1": 823, "its_intensity_km_per_mol": 2265, "total_intensity_km_per_mol": 12330, "highest_polar_longitudinal_frequency_cm-1": 1004, "lines": [{"frequency_cm-1": 58, "symmetry": "Bg", "relative_intensity": null, "raman_active": true, "kinetic_energy": "O 69%, As 21%"}, {"frequency_cm-1": 65, "symmetry": "Ag", "relative_intensity": null, "raman_active": true, "kinetic_energy": "O 50%, As 35%, Ti 15%"}, {"frequency_cm-1": 72, "symmetry": "Ag", "relative_intensity": null, "raman_active": true, "kinetic_energy": "As 43%, O 36%, Ti 22%"}, {"frequency_cm-1": 72, "symmetry": "Au (∥ b)", "relative_intensity": 0, "raman_active": false, "kinetic_energy": "As 49%, O 35%, Ti 16%"}, {"frequency_cm-1": 85, "symmetry": "Ag", "relative_intensity": null, "raman_active": true, "kinetic_energy": "As 55%, O 38%", "motion": "shifts As₂O₇ groups"}, {"frequency_cm-1": 87, "symmetry": "Au (∥ b)", "relative_intensity": 0, "raman_active": false, "kinetic_energy": "As 48%, O 33%, Ti 18%"}, {"frequency_cm-1": 89, "symmetry": "Bg", "relative_intensity": null, "raman_active": true, "kinetic_energy": "O 47%, As 42%"}, {"frequency_cm-1": 103, "symmetry": "Ag", "relative_intensity": null, "raman_active": true, "kinetic_energy": "O 69%, As 29%"}, {"frequency_cm-1": 108, "symmetry": "Bg", "relative_intensity": null, "raman_active": true, "kinetic_energy": "As 51%, O 45%"}, {"frequency_cm-1": 108, "symmetry": "Bu (⊥ b)", "relative_intensity": 0, "raman_active": false, "kinetic_energy": "O 53%, As 40%", "motion": "turns As₂O₇ groups"}, {"frequency_cm-1": 114, "symmetry": "Bu (⊥ b)", "relative_intensity": 0, "raman_active": false, "kinetic_energy": "O 53%, As 29%, Ti 18%"}, {"frequency_cm-1": 126, "symmetry": "Bg", "relative_intensity": null, "raman_active": true, "kinetic_energy": "As 52%, O 42%"}, {"frequency_cm-1": 130, "symmetry": "Au (∥ b)", "relative_intensity": 0, "raman_active": false, "kinetic_energy": "O 75%, As 22%", "motion": "bends As₂O₇ groups"}, {"frequency_cm-1": 138, "symmetry": "Bg", "relative_intensity": null, "raman_active": true, "kinetic_energy": "O 53%, As 40%", "motion": "turns As₂O₇ groups"}, {"frequency_cm-1": 138, "symmetry": "Ag", "relative_intensity": null, "raman_active": true, "kinetic_energy": "O 56%, As 39%"}, {"frequency_cm-1": 147, "symmetry": "Au (∥ b)", "relative_intensity": 0, "raman_active": false, "kinetic_energy": "O 53%, As 42%", "motion": "shifts As₂O₇ groups"}, {"frequency_cm-1": 151, "symmetry": "Bu (⊥ b)", "relative_intensity": 0, "raman_active": false, "kinetic_energy": "O 59%, As 40%"}, {"frequency_cm-1": 166, "symmetry": "Ag", "relative_intensity": null, "raman_active": true, "kinetic_energy": "O 59%, As 40%"}, {"frequency_cm-1": 170, "symmetry": "Bg", "relative_intensity": null, "raman_active": true, "kinetic_energy": "O 75%, As 20%", "motion": "bends As₂O₇ groups"}, {"frequency_cm-1": 178, "symmetry": "Au (∥ b)", "relative_intensity": 0, "raman_active": false, "kinetic_energy": "O 78%, As 19%"}, {"frequency_cm-1": 179, "symmetry": "Ag", "relative_intensity": null, "raman_active": true, "kinetic_energy": "O 78%", "motion": "bends As₂O₇ groups"}, {"frequency_cm-1": 192, "symmetry": "Bg", "relative_intensity": null, "raman_active": true, "kinetic_energy": "O 43%, As 32%, Ti 25%"}, {"frequency_cm-1": 192, "symmetry": "Bu (⊥ b)", "relative_intensity": 3, "raman_active": false, "kinetic_energy": "O 66%, As 31%", "motion": "bends As₂O₇ groups"}, {"frequency_cm-1": 194, "symmetry": "Au (∥ b)", "relative_intensity": 0, "raman_active": false, "kinetic_energy": "O 89%", "motion": "bends As₂O₇ groups"}, {"frequency_cm-1": 195, "symmetry": "Bu (⊥ b)", "relative_intensity": 0, "raman_active": false, "kinetic_energy": "O 64%, As 32%", "motion": "turns As₂O₇ groups"}, {"frequency_cm-1": 202, "symmetry": "Bu (⊥ b)", "relative_intensity": 1, "raman_active": false, "kinetic_energy": "O 91%", "motion": "bends As₂O₇ groups"}, {"frequency_cm-1": 204, "symmetry": "Bg", "relative_intensity": null, "raman_active": true, "kinetic_energy": "O 66%, As 19%", "motion": "bends As₂O₇ groups"}, {"frequency_cm-1": 209, "symmetry": "Au (∥ b)", "relative_intensity": 0, "raman_active": false, "kinetic_energy": "O 51%, As 36%"}, {"frequency_cm-1": 212, "symmetry": "Bg", "relative_intensity": null, "raman_active": true, "kinetic_energy": "O 64%, As 32%"}, {"frequency_cm-1": 217, "symmetry": "Ag", "relative_intensity": null, "raman_active": true, "kinetic_energy": "O 57%, Ti 30%"}, {"frequency_cm-1": 223, "symmetry": "Au (∥ b)", "relative_intensity": 1, "raman_active": false, "kinetic_energy": "O 64%, As 25%", "motion": "bends As₂O₇ groups"}, {"frequency_cm-1": 225, "symmetry": "Ag", "relative_intensity": null, "raman_active": true, "kinetic_energy": "O 65%, As 21%", "motion": "bends As₂O₇ groups"}, {"frequency_cm-1": 236, "symmetry": "Bu (⊥ b)", "relative_intensity": 23, "raman_active": false, "kinetic_energy": "O 66%, Ti 20%", "motion": "bends As₂O₇ groups"}, {"frequency_cm-1": 240, "symmetry": "Au (∥ b)", "relative_intensity": 25, "raman_active": false, "kinetic_energy": "O 69%, Ti 24%", "motion": "bends As₂O₇ groups"}, {"frequency_cm-1": 241, "symmetry": "Bg", "relative_intensity": null, "raman_active": true, "kinetic_energy": "Ti 51%, O 45%"}, {"frequency_cm-1": 249, "symmetry": "Bu (⊥ b)", "relative_intensity": 23, "raman_active": false, "kinetic_energy": "O 78%", "motion": "bends As₂O₇ groups"}, {"frequency_cm-1": 253, "symmetry": "Ag", "relative_intensity": null, "raman_active": true, "kinetic_energy": "O 44%, Ti 34%, As 22%"}, {"frequency_cm-1": 254, "symmetry": "Au (∥ b)", "relative_intensity": 2, "raman_active": false, "kinetic_energy": "O 77%, As 18%", "motion": "bends As₂O₇ groups"}, {"frequency_cm-1": 255, "symmetry": "Bg", "relative_intensity": null, "raman_active": true, "kinetic_energy": "O 66%, Ti 24%"}, {"frequency_cm-1": 256, "symmetry": "Bu (⊥ b)", "relative_intensity": 28, "raman_active": false, "kinetic_energy": "O 58%, Ti 36%"}, {"frequency_cm-1": 269, "symmetry": "Ag", "relative_intensity": null, "raman_active": true, "kinetic_energy": "O 67%, As 20%", "motion": "bends As₂O₇ groups"}, {"frequency_cm-1": 275, "symmetry": "Au (∥ b)", "relative_intensity": 9, "raman_active": false, "kinetic_energy": "O 55%, Ti 32%"}, {"frequency_cm-1": 276, "symmetry": "Ag", "relative_intensity": null, "raman_active": true, "kinetic_energy": "O 73%, Ti 15%", "motion": "bends As₂O₇ groups"}, {"frequency_cm-1": 279, "symmetry": "Bu (⊥ b)", "relative_intensity": 6, "raman_active": false, "kinetic_energy": "O 65%, As 18%, Ti 18%"}, {"frequency_cm-1": 280, "symmetry": "Bg", "relative_intensity": null, "raman_active": true, "kinetic_energy": "O 87%", "motion": "bends As₂O₇ groups"}, {"frequency_cm-1": 289, "symmetry": "Bg", "relative_intensity": null, "raman_active": true, "kinetic_energy": "O 81%, As 16%", "motion": "bends As₂O₇ groups"}, {"frequency_cm-1": 289, "symmetry": "Au (∥ b)", "relative_intensity": 5, "raman_active": false, "kinetic_energy": "O 78%", "motion": "bends As₂O₇ groups"}, {"frequency_cm-1": 297, "symmetry": "Bu (⊥ b)", "relative_intensity": 24, "raman_active": false, "kinetic_energy": "O 87%", "motion": "bends As₂O₇ groups"}, {"frequency_cm-1": 302, "symmetry": "Ag", "relative_intensity": null, "raman_active": true, "kinetic_energy": "O 80%, As 18%", "motion": "bends As₂O₇ groups"}, {"frequency_cm-1": 302, "symmetry": "Bu (⊥ b)", "relative_intensity": 3, "raman_active": false, "kinetic_energy": "O 74%, As 22%", "motion": "bends As₂O₇ groups"}, {"frequency_cm-1": 307, "symmetry": "Au (∥ b)", "relative_intensity": 0, "raman_active": false, "kinetic_energy": "O 64%, Ti 23%"}, {"frequency_cm-1": 309, "symmetry": "Ag", "relative_intensity": null, "raman_active": true, "kinetic_energy": "O 78%, As 15%", "motion": "bends As₂O₇ groups"}, {"frequency_cm-1": 315, "symmetry": "Bg", "relative_intensity": null, "raman_active": true, "kinetic_energy": "O 70%, As 21%", "motion": "bends As₂O₇ groups"}, {"frequency_cm-1": 320, "symmetry": "Au (∥ b)", "relative_intensity": 2, "raman_active": false, "kinetic_energy": "O 81%", "motion": "bends As₂O₇ groups"}, {"frequency_cm-1": 324, "symmetry": "Au (∥ b)", "relative_intensity": 2, "raman_active": false, "kinetic_energy": "O 85%", "motion": "bends As₂O₇ groups"}, {"frequency_cm-1": 325, "symmetry": "Bu (⊥ b)", "relative_intensity": 6, "raman_active": false, "kinetic_energy": "O 64%, As 29%", "motion": "bends As₂O₇ groups"}, {"frequency_cm-1": 325, "symmetry": "Ag", "relative_intensity": null, "raman_active": true, "kinetic_energy": "O 86%"}, {"frequency_cm-1": 344, "symmetry": "Bg", "relative_intensity": null, "raman_active": true, "kinetic_energy": "O 83%, As 15%", "motion": "bends As₂O₇ groups"}, {"frequency_cm-1": 345, "symmetry": "Bu (⊥ b)", "relative_intensity": 5, "raman_active": false, "kinetic_energy": "O 79%", "motion": "bends As₂O₇ groups"}, {"frequency_cm-1": 349, "symmetry": "Bu (⊥ b)", "relative_intensity": 5, "raman_active": false, "kinetic_energy": "O 66%, Ti 22%", "motion": "bends As₂O₇ groups"}, {"frequency_cm-1": 351, "symmetry": "Ag", "relative_intensity": null, "raman_active": true, "kinetic_energy": "O 80%", "motion": "bends As₂O₇ groups"}, {"frequency_cm-1": 352, "symmetry": "Au (∥ b)", "relative_intensity": 0, "raman_active": false, "kinetic_energy": "O 75%, As 19%", "motion": "bends As₂O₇ groups"}, {"frequency_cm-1": 357, "symmetry": "Bg", "relative_intensity": null, "raman_active": true, "kinetic_energy": "O 86%", "motion": "bends As₂O₇ groups"}, {"frequency_cm-1": 364, "symmetry": "Ag", "relative_intensity": null, "raman_active": true, "kinetic_energy": "O 92%", "motion": "bends As₂O₇ groups"}, {"frequency_cm-1": 379, "symmetry": "Bg", "relative_intensity": null, "raman_active": true, "kinetic_energy": "O 85%", "motion": "bends As₂O₇ groups"}, {"frequency_cm-1": 382, "symmetry": "Ag", "relative_intensity": null, "raman_active": true, "kinetic_energy": "O 74%, As 22%", "motion": "bends As₂O₇ groups"}, {"frequency_cm-1": 385, "symmetry": "Bg", "relative_intensity": null, "raman_active": true, "kinetic_energy": "O 68%, As 23%", "motion": "bends As₂O₇ groups"}, {"frequency_cm-1": 401, "symmetry": "Bu (⊥ b)", "relative_intensity": 0, "raman_active": false, "kinetic_energy": "O 82%", "motion": "bends As₂O₇ groups"}, {"frequency_cm-1": 407, "symmetry": "Au (∥ b)", "relative_intensity": 22, "raman_active": false, "kinetic_energy": "O 47%, Ti 46%", "motion": "stretches Ti–O"}, {"frequency_cm-1": 426, "symmetry": "Bu (⊥ b)", "relative_intensity": 3, "raman_active": false, "kinetic_energy": "O 76%, As 20%", "motion": "bends As₂O₇ groups"}, {"frequency_cm-1": 429, "symmetry": "Au (∥ b)", "relative_intensity": 2, "raman_active": false, "kinetic_energy": "O 74%, As 21%", "motion": "bends As₂O₇ groups"}, {"frequency_cm-1": 433, "symmetry": "Ag", "relative_intensity": null, "raman_active": true, "kinetic_energy": "Ti 46%, O 44%", "motion": "stretches Ti–O"}, {"frequency_cm-1": 444, "symmetry": "Ag", "relative_intensity": null, "raman_active": true, "kinetic_energy": "O 62%, As 23%, Ti 15%", "motion": "bends As₂O₇ groups"}, {"frequency_cm-1": 448, "symmetry": "Bg", "relative_intensity": null, "raman_active": true, "kinetic_energy": "O 62%, Ti 27%", "motion": "bends As₂O₇ groups"}, {"frequency_cm-1": 451, "symmetry": "Au (∥ b)", "relative_intensity": 6, "raman_active": false, "kinetic_energy": "O 77%, As 17%", "motion": "bends As₂O₇ groups"}, {"frequency_cm-1": 454, "symmetry": "Bu (⊥ b)", "relative_intensity": 8, "raman_active": false, "kinetic_energy": "Ti 43%, O 39%, As 18%", "motion": "stretches Ti–O"}, {"frequency_cm-1": 455, "symmetry": "Ag", "relative_intensity": null, "raman_active": true, "kinetic_energy": "O 61%, As 23%, Ti 15%", "motion": "bends As₂O₇ groups"}, {"frequency_cm-1": 459, "symmetry": "Au (∥ b)", "relative_intensity": 4, "raman_active": false, "kinetic_energy": "O 61%, As 20%, Ti 19%", "motion": "bends As₂O₇ groups"}, {"frequency_cm-1": 461, "symmetry": "Bu (⊥ b)", "relative_intensity": 12, "raman_active": false, "kinetic_energy": "O 57%, As 23%, Ti 19%", "motion": "bends As₂O₇ groups"}, {"frequency_cm-1": 463, "symmetry": "Bg", "relative_intensity": null, "raman_active": true, "kinetic_energy": "O 61%, Ti 22%, As 17%", "motion": "bends As₂O₇ groups"}, {"frequency_cm-1": 483, "symmetry": "Bu (⊥ b)", "relative_intensity": 18, "raman_active": false, "kinetic_energy": "O 64%, As 21%, Ti 16%", "motion": "bends As₂O₇ groups"}, {"frequency_cm-1": 490, "symmetry": "Ag", "relative_intensity": null, "raman_active": true, "kinetic_energy": "O 66%, As 18%, Ti 16%", "motion": "bends As₂O₇ groups"}, {"frequency_cm-1": 500, "symmetry": "Bg", "relative_intensity": null, "raman_active": true, "kinetic_energy": "O 67%, Ti 17%, As 15%", "motion": "bends As₂O₇ groups"}, {"frequency_cm-1": 501, "symmetry": "Au (∥ b)", "relative_intensity": 2, "raman_active": false, "kinetic_energy": "O 55%, As 25%, Ti 20%", "motion": "bends As₂O₇ groups"}, {"frequency_cm-1": 516, "symmetry": "Bg", "relative_intensity": null, "raman_active": true, "kinetic_energy": "O 54%, Ti 30%, As 16%"}, {"frequency_cm-1": 567, "symmetry": "Au (∥ b)", "relative_intensity": 0, "raman_active": false, "kinetic_energy": "O 73%, As 23%", "motion": "stretches As–O symmetrically"}, {"frequency_cm-1": 575, "symmetry": "Bu (⊥ b)", "relative_intensity": 2, "raman_active": false, "kinetic_energy": "O 72%, As 23%", "motion": "stretches As–O symmetrically"}, {"frequency_cm-1": 581, "symmetry": "Bg", "relative_intensity": null, "raman_active": true, "kinetic_energy": "O 71%, As 25%", "motion": "stretches As–O symmetrically"}, {"frequency_cm-1": 582, "symmetry": "Ag", "relative_intensity": null, "raman_active": true, "kinetic_energy": "O 71%, As 26%", "motion": "stretches As–O symmetrically"}, {"frequency_cm-1": 774, "symmetry": "Ag", "relative_intensity": null, "raman_active": true, "kinetic_energy": "O 90%", "motion": "stretches As–O"}, {"frequency_cm-1": 780, "symmetry": "Au (∥ b)", "relative_intensity": 34, "raman_active": false, "kinetic_energy": "O 90%", "motion": "stretches As–O"}, {"frequency_cm-1": 784, "symmetry": "Bg", "relative_intensity": null, "raman_active": true, "kinetic_energy": "O 87%", "motion": "stretches As–O"}, {"frequency_cm-1": 791, "symmetry": "Bu (⊥ b)", "relative_intensity": 58, "raman_active": false, "kinetic_energy": "O 88%", "motion": "stretches As–O antisymmetrically"}, {"frequency_cm-1": 817, "symmetry": "Ag", "relative_intensity": null, "raman_active": true, "kinetic_energy": "O 82%, As 18%", "motion": "stretches As–O antisymmetrically"}, {"frequency_cm-1": 819, "symmetry": "Bg", "relative_intensity": null, "raman_active": true, "kinetic_energy": "O 81%, As 18%", "motion": "stretches As–O antisymmetrically"}, {"frequency_cm-1": 820, "symmetry": "Au (∥ b)", "relative_intensity": 45, "raman_active": false, "kinetic_energy": "O 80%, As 20%", "motion": "stretches As–O antisymmetrically"}, {"frequency_cm-1": 822, "symmetry": "Au (∥ b)", "relative_intensity": 9, "raman_active": false, "kinetic_energy": "O 82%, As 18%", "motion": "stretches As–O antisymmetrically"}, {"frequency_cm-1": 823, "symmetry": "Bu (⊥ b)", "relative_intensity": 100, "raman_active": false, "kinetic_energy": "O 81%, As 18%", "motion": "stretches As–O antisymmetrically"}, {"frequency_cm-1": 831, "symmetry": "Ag", "relative_intensity": null, "raman_active": true, "kinetic_energy": "O 81%, As 19%", "motion": "stretches As–O antisymmetrically"}, {"frequency_cm-1": 833, "symmetry": "Bg", "relative_intensity": null, "raman_active": true, "kinetic_energy": "O 82%, As 18%", "motion": "stretches As–O antisymmetrically"}, {"frequency_cm-1": 836, "symmetry": "Bu (⊥ b)", "relative_intensity": 34, "raman_active": false, "kinetic_energy": "O 84%, As 16%", "motion": "stretches As–O antisymmetrically"}, {"frequency_cm-1": 840, "symmetry": "Ag", "relative_intensity": null, "raman_active": true, "kinetic_energy": "O 84%, As 16%", "motion": "stretches As–O antisymmetrically"}, {"frequency_cm-1": 842, "symmetry": "Bg", "relative_intensity": null, "raman_active": true, "kinetic_energy": "O 84%, As 16%", "motion": "stretches As–O antisymmetrically"}, {"frequency_cm-1": 844, "symmetry": "Bu (⊥ b)", "relative_intensity": 3, "raman_active": false, "kinetic_energy": "O 84%, As 16%", "motion": "stretches As–O antisymmetrically"}, {"frequency_cm-1": 844, "symmetry": "Au (∥ b)", "relative_intensity": 0, "raman_active": false, "kinetic_energy": "O 84%, As 16%", "motion": "stretches As–O antisymmetrically"}, {"frequency_cm-1": 845, "symmetry": "Ag", "relative_intensity": null, "raman_active": true, "kinetic_energy": "O 84%, As 16%", "motion": "stretches As–O antisymmetrically"}, {"frequency_cm-1": 911, "symmetry": "Bu (⊥ b)", "relative_intensity": 4, "raman_active": false, "kinetic_energy": "O 96%", "motion": "stretches As–O"}, {"frequency_cm-1": 917, "symmetry": "Au (∥ b)", "relative_intensity": 1, "raman_active": false, "kinetic_energy": "O 96%", "motion": "stretches As–O"}, {"frequency_cm-1": 922, "symmetry": "Ag", "relative_intensity": null, "raman_active": true, "kinetic_energy": "O 97%", "motion": "stretches As–O"}, {"frequency_cm-1": 924, "symmetry": "Bg", "relative_intensity": null, "raman_active": true, "kinetic_energy": "O 96%", "motion": "stretches As–O"}, {"frequency_cm-1": 930, "symmetry": "Au (∥ b)", "relative_intensity": 0, "raman_active": false, "kinetic_energy": "O 96%", "motion": "stretches As–O"}, {"frequency_cm-1": 937, "symmetry": "Bu (⊥ b)", "relative_intensity": 2, "raman_active": false, "kinetic_energy": "O 93%", "motion": "stretches As–O"}, {"frequency_cm-1": 948, "symmetry": "Bg", "relative_intensity": null, "raman_active": true, "kinetic_energy": "O 91%", "motion": "stretches As–O symmetrically"}, {"frequency_cm-1": 968, "symmetry": "Ag", "relative_intensity": null, "raman_active": true, "kinetic_energy": "O 96%", "motion": "stretches As–O symmetrically"}, {"frequency_cm-1": 986, "symmetry": "Bg", "relative_intensity": null, "raman_active": true, "kinetic_energy": "O 88%", "motion": "stretches As–O"}, {"frequency_cm-1": 993, "symmetry": "Bu (⊥ b)", "relative_intensity": 0, "raman_active": false, "kinetic_energy": "O 87%", "motion": "stretches As–O"}, {"frequency_cm-1": 1000, "symmetry": "Au (∥ b)", "relative_intensity": 0, "raman_active": false, "kinetic_energy": "O 86%", "motion": "stretches As–O antisymmetrically"}]}, "structure": {"cell": {"a": 5.129, "b": 12.952, "c": 9.63, "beta": 120.93}, "sites": [["Ti", "4e", 0.1394, 0.1535, 0.3454], ["As", "4e", 0.2678, 0.6893, 0.5608], ["As", "4e", 0.3779, 0.0157, 0.6901], ["O", "4e", 0.031, 0.1802, 0.1261], ["O", "4e", 0.1399, 0.5344, 0.2414], ["O", "4e", 0.1832, 0.7417, 0.1787], ["O", "4e", 0.2232, 0.1151, 0.5627], ["O", "4e", 0.3153, 0.5622, 0.6305], ["O", "4e", 0.4087, 0.2252, 0.9265], ["O", "4e", 0.4819, 0.0727, 0.3796]], "relaxed_in": "r²SCAN", "starting_structure": "a measured one from the Crystallography Open Database"}, "ground_state": {"method": "r²SCAN", "program": "dft", "energy_above_hull_meV_per_atom": 0, "magnetic_order": "none"}, "notes_on_the_results": {"notes": ["The Born charges, as means over directions and each element's atoms, are 6.03 for Ti, 4.42 for As and −2.12 for O. A line's dipole needn't follow from the mean Born charges, since their principal values run from −4.65 to −1.00 for O."]}, "run_times": {"this_property": ["r²SCAN DFPT Γ-point phonons, permittivity and Born charges with their ground state (40 atoms, 24 k-points, further k-points of its own for the field's response): 8 s on one H100 GPU."]}}